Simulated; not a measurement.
{"formula": "Ba2GeSe4", "space_group": "P2_1/m", "property": "lattice thermal conductivity", "of": {"temperature_K": 600}, "method": {"name": "the phonons' Boltzmann equation with three-phonon, four-phonon and isotope scattering, and wave-like tunnelling between branches, on forces from r²SCAN+rVV10", "program": "The DFT code, phono3py 4.13 and FourPhonon 1.3, with our own scripts for the force constants", "known_error": "In our tests near 300 K, some in PBEsol, crystals that were too anharmonic for this method or had imaginary modes came out at 0.3 to 4 times the measured value."}, "notes": ["An element's sites are numbered in the order in which the structure lists them.", "Wavevectors q are in the reciprocal axes of the conventional cell.", "The remaining notes are on the crystal's structure and ground state.", "The gap in r²SCAN+rVV10 is typically 20 to 30% too narrow, by our tests."], "caution": "Some of these results are doubtful; see the notes after them.", "values": {"conductivity_W_per_m_K": null}, "structure": {"cell": {"a": 7.001, "b": 7.081, "c": 9.173, "beta": 109.15}, "sites": [["Ba", "2e", 0.2135, 0.25, 0.0463], ["Ba", "2e", 0.2852, 0.25, 0.577], ["Ge", "2e", 0.7934, 0.25, 0.2111], ["Se", "2e", 0.5866, 0.25, 0.3681], ["Se", "2e", 0.6311, 0.25, 0.9409], ["Se", "4f", 0.0114, 0.5097, 0.2735]], "relaxed_in": "r²SCAN+rVV10", "starting_structure": "a measured one from the Crystallography Open Database"}, "ground_state": {"method": "r²SCAN+rVV10", "program": "dft", "energy_above_hull_meV_per_atom": 0, "magnetic_order": "none"}, "notes_on_the_results": {"notes": ["The conductivity isn't settled, since at 600 K the calculated widths of its phonons are on average 10.8% of their frequencies, and we trust this perturbation theory only up to 8%. Without four-phonon scattering, whose calculated rates are unsure once they are so high, the mean width would be 5.2%. The fitted force constants give no imaginary phonon.", "The solution itself came to 0.40 W/(m K), as a mean over directions. That and the figures below may be far off, and count as no values. In our tests, crystals that were too anharmonic mostly came out at 0.4 to 0.9 times their measured conductivities, but CuI at 4 times. The force constants were fitted to the forces in 100 randomly displaced supercells, with Born charges found by perturbation theory with r²SCAN.", "By direction, the solution came to 0.39 W/(m K) along a, 0.39 along b and 0.43 along c, and its principal values are 0.36, 0.39 and 0.44. The lowest lies 15° from the normal to b and c.", "The heat capacity is 1.34 MJ/(m³ K). In displacements as large as classical thermal motion's, the cubic forces are 28% of the harmonic ones. The strongest bonds set that figure, which says little of a loosely held atom. Over all the modes, most of which carry little heat, the phonons' widths are on average 10.8% of their frequencies, and would be 5.2% without four-phonon scattering. Four-phonon collisions make 25% of the scattering of those that carry the heat.", "Half of the heat is carried by phonons below 25 cm⁻¹, and nine tenths below 110, in a spectrum that reaches 302 and whose widest gap runs from 219 to 273. Half is carried by free paths of over 6.6 nm, in modes that hold 0.54% of the heat capacity. Half is carried by phonons that are faster than 1.7 km/s, and half by those that live longer than 3.4 ps. These medians follow whichever modes still carry the heat, so more scattering can raise them.", "By frequency, in steps of 20 cm⁻¹ from zero, the shares of the heat are 39, 33, 7, 4, 5, 5, 2 and 3%, with 2% above 160. By branch, counted from the lowest at each wavevector, the first 6 carry 30, 24, 20, 2, 1 and 1%, and the other 36 together 23%.", "These are the 8 modes with the largest shares of the heat on this mesh of 567 wavevectors, each with its number of equivalent wavevectors, its frequency, speed and lifetime, and their joint share: branch 3 at q = (1/9, 0, 0), ×2, 15 cm⁻¹, 3.0 km/s, 20 ps, 4.5%; branch 1 at q = (1/9, 0, −1/7), ×2, 9 cm⁻¹, 1.9 km/s, 41 ps, 3.7%; branch 2 at q = (0, 0, 1/7), ×2, 11 cm⁻¹, 2.8 km/s, 16 ps, 3.3%; branch 3 at q = (0, 0, 1/7), ×2, 19 cm⁻¹, 3.3 km/s, 9.7 ps, 2.8%; branch 3 at q = (1/9, 0, −1/7), ×2, 25 cm⁻¹, 3.8 km/s, 5.8 ps, 2.2%; branch 1 at q = (0, 1/9, 1/7), ×4, 14 cm⁻¹, 2.2 km/s, 8.6 ps, 1.9%; branch 3 at q = (0, 1/9, 1/7), ×4, 25 cm⁻¹, 3.1 km/s, 4.4 ps, 1.9%; branch 2 at q = (1/9, 0, 0), ×2, 13 cm⁻¹, 2.5 km/s, 11 ps, 1.9%. The modes nearest Γ also stand for the longer waves that the mesh misses, so their shares, and those of the lowest frequencies, depend on the mesh. The four-phonon rates are sampled at random, so the lifetime and share of a mode that is scattered mostly that way can be far off.", "It would be 32% higher without four-phonon scattering, the same with one isotope of each element, and the same by relaxation times. Tunnelling between modes gives 40% of it, or 0.16 W/(m K), which is left out of the shares of the heat above. Our own correction for the longest sound waves, which phono3py's mesh samples poorly, gives 10% of the conductivity. In grains of 100 nm, whose walls scatter every phonon, it is 0.36 W/(m K), or 90% as much. Of the heat in those grains, tunnelling aside, half is carried below 26 cm⁻¹ and nine tenths below 114, and the lowest three branches carry 69%. With the bulk crystal's tunnelling, the conductivity within such a grain is 0.35 W/(m K) along a, 0.37 along b and 0.38 along c. Tunnelling isn't calculated again for the mean values without four-phonon scattering, with one isotope of each element and in grains, but is held at 0.16 W/(m K).", "By the fitted force constants, the lowest optical mode at Γ is 33 cm⁻¹, moving the atoms mostly along b, with 66% of its kinetic energy on Se (32% on Se2 and 19% on Se3) and 31% on Ba (23% on Ba2); and the lowest mode of the waves that double the cell, at q = (1/2, 0, 1/2), is 19 cm⁻¹, with 50% of its kinetic energy on Se (22% on Se3 and 17% on Se2), 38% on Ba (21% on Ba2 and 17% on Ba1) and 12% on Ge. Under 40 cm⁻¹ the fit can be off by tens of cm⁻¹, and can hide a weak instability.", "At 600 K its phonons are strongly damped. Heat then also shifts their frequencies, which is left out, and can change the value by a third or more.", "A separate calculation of its harmonic spectrum, by frozen waves, found no imaginary mode at its own wavevectors."]}, "run_times": {"this_property": ["Drawing of randomly displaced supercells: 2 s on 4 vCPUs (AMD EPYC).", "r²SCAN+rVV10 single point, 104 runs: from 9 s (42 atoms, 4 k-points) to 64 s (70 atoms, 12 k-points) on 16 vCPUs (AMD EPYC), summing to 40 min.", "r²SCAN DFPT permittivity and Born charges with their ground state (14 atoms, 36 k-points, further k-points of its own for the field's response): 73 s on 16 vCPUs (AMD EPYC).", "phono3py and FourPhonon, phonon Boltzmann transport with three-phonon scattering and randomly sampled four-phonon processes, after a fit of force constants to given forces (14 atoms, 567 three-phonon q-points): 5.5 min on 16 vCPUs (AMD EPYC).", "Together these used 13 vCPU-hours."]}}